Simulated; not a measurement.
{"material": "amorphous Ti₀.₈Si₀.₂O₁.₇₁N₀.₁₉ on GaN", "family": "amorphous insulators on GaN and silicon carbide", "design": {"channel": "GaN", "host": "Ti", "guest": "Si", "share": 0.2, "nitrogen": 0.1}, "what": "one cell of amorphous Ti₀.₈Si₀.₂O₁.₇₁N₀.₁₉", "formula": "Ti28N6O61Si7", "method": "Quenched from the melt with the learned potential PET-MAD, which also gave the vibrations, and relaxed with its cell in r²SCAN (our DFT code). The gap with vibrations is from one snapshot, so its difference from the gap at rest is noisy. A gap is at Γ. It passes over one filled level for every 20 anions, and up to as many empty ones that are spread over fewer than ten atoms. The number of empty levels that are passed over is 0 in r²SCAN, 0 in HSE06, and in dielectric-dependent PBE0 0 at rest and 2 in the snapshot. So those four gaps may not all end on the same level. With no empty level passed over in each, and the same filled ones, the gaps would be 2.80, 3.81, 4.63 and 4.24 eV. Our DFT code is version 0.2.0, and VASP is version 6.6.1, in our patched build r10. PET-MAD gives forces in two ways, as the gradient of its energy and by a quicker direct prediction, which needn't agree with it. This cell was quenched with the gradient, and the glasses in the method's own check against measurements with the direct forces. The optical permittivity is from r²SCAN in VASP.", "check_against_measurements": {"summary": "Barriers for holes were compared with 18 photoemission values from three groups, mostly of simple oxides on GaN. A change of insulator within one group's values was 0.63 eV off, against 1.03 eV for predicting no change, but among the metal oxides alone it was hardly better than predicting no change. Barriers for electrons failed the same check (1.6 eV off, no better than no change), and oxynitrides, the interface's own dipole and the other properties are unchecked.", "properties": {"barrier for holes": {"bar": "missed, with an error in a change of 0.63 eV, where 0.5 was allowed and predicting no change gives 1.03", "least_change_taken_as_resolved": "0.65 eV"}}, "failed": {"barrier for electrons": "an error in a change of 1.63 eV, against a bar of 0.50 and 1.60 for predicting no change"}}, "known_limit": "Against 12 measured cases on GaN and SiC, ten of this method's conduction edges were within about 0.8 eV, as often high as low. MgO's was about 3 eV too low, and that of an oxide of Al and Ti 1.5 eV too high. So a change in the barrier for electrons between insulators was no better than predicting none.", "caveats": ["By our own rule, a cell is partly crystallised if its cations' strongest Bragg peak is over half a perfect crystal's. Glassy ones have 0.15 to 0.4 of it, and some lie between.", "The hybrid's gaps of these glasses can miss those of real films by about 2 eV either way. Silica's is 9.9 eV against a measured 8.9 (Afanas'ev and Stesmans, 2000), and MgO's barriers on GaN are 2.3 eV for holes and 0.1 for electrons, against a measured 1.2 and 2.8 (Supardan and colleagues, 2019)."], "quench_ps": 13.8, "partly_crystallised": false, "density_g_cm3": 2.943, "optical_permittivity_zz": 3.894, "gap_ev": {"r2scan": 2.801, "hse06": 3.811, "dielectric_dependent_pbe0": 4.631, "dielectric_dependent_pbe0_with_vibrations": 4.563}, "cations": {"Si": {"anions_around": 4.0, "median_bond_angstrom": 1.626}, "Ti": {"anions_around": 4.821, "median_bond_angstrom": 1.881}}, "largest_force_left_ev_angstrom": 0.53, "structure_from_learned_potential": {"lattice_angstrom": [[11.413, 0.0, 0.0], [0.0, 11.413, 0.0], [0.0, 0.0, 11.413]], "sites_fractional": [["Si", 0.244, 0.8733, 0.5009], ["Ti", 0.0239, 0.9504, 0.3333], ["O", 0.9857, 0.7197, 0.0788], ["O", 0.0891, 0.5024, 0.1071], ["Ti", 0.0864, 0.4763, 0.781], ["O", 0.0015, 0.5368, 0.8912], ["O", 0.7594, 0.726, 0.3533], ["Ti", 0.0572, 0.668, 0.2263], ["O", 0.9702, 0.7179, 0.6685], ["O", 0.5781, 0.4827, 0.9207], ["Si", 0.8283, 0.265, 0.0964], ["N", 0.896, 0.5705, 0.2186], ["O", 0.5472, 0.8074, 0.396], ["Ti", 0.8892, 0.5929, 0.6197], ["Ti", 0.1715, 0.4258, 0.2213], ["Ti", 0.695, 0.5795, 0.8527], ["Ti", 0.6881, 0.0237, 0.0735], ["O", 0.199, 0.2609, 0.138], ["O", 0.119, 0.0409, 0.244], ["O", 0.5415, 0.5192, 0.1769], ["Ti", 0.3236, 0.7654, 0.0838], ["O", 0.8995, 0.3369, 0.445], ["O", 0.5688, 0.3154, 0.3592], ["O", 0.5529, 0.9166, 0.6354], ["O", 0.4485, 0.1814, 0.215], ["O", 0.2028, 0.7148, 0.1632], ["O", 0.3387, 0.2898, 0.7818], ["N", 0.3279, 0.4275, 0.2744], ["Si", 0.6763, 0.7888, 0.4506], ["O", 0.858, 0.3891, 0.0302], ["Ti", 0.5574, 0.1406, 0.3277], ["Ti", 0.474, 0.3438, 0.8381], ["N", 0.1314, 0.5434, 0.3409], ["Ti", 0.8708, 0.78, 0.9912], ["Ti", 0.9317, 0.529, 0.0556], ["O", 0.8974, 0.5736, 0.4559], ["O", 0.9573, 0.2066, 0.1296], ["O", 0.1911, 0.4213, 0.5139], ["N", 0.935, 0.0755, 0.4375], ["Ti", 0.2972, 0.5042, 0.4132], ["Ti", 0.7362, 0.3491, 0.3684], ["O", 0.1882, 0.0626, 0.8318], ["O", 0.7802, 0.5432, 0.7246], ["O", 0.0032, 0.4816, 0.6311], ["Ti", 0.4728, 0.5146, 0.0394], ["O", 0.5501, 0.2101, 0.8662], ["O", 0.7962, 0.6303, 0.9689], ["O", 0.8851, 0.9542, 0.252], ["O", 0.6516, 0.0342, 0.2431], ["O", 0.4155, 0.0348, 0.7898], ["Ti", 0.2005, 0.2057, 0.7616], ["O", 0.4453, 0.4449, 0.4841], ["Ti", 0.4589, 0.0344, 0.5996], ["Ti", 0.7875, 0.0182, 0.3574], ["O", 0.6158, 0.7052, 0.8112], ["O", 0.1574, 0.1643, 0.6138], ["Ti", 0.3583, 0.2426, 0.1048], ["O", 0.7765, 0.3082, 0.2239], ["O", 0.2909, 0.8894, 0.9842], ["Ti", 0.2798, 0.9284, 0.8346], ["O", 0.3724, 0.1369, 0.992], ["O", 0.4116, 0.6274, 0.3619], ["O", 0.7776, 0.891, 0.0443], ["O", 0.3846, 0.8036, 0.7765], ["O", 0.4859, 0.0576, 0.4346], ["O", 0.3184, 0.8439, 0.3843], ["O", 0.0352, 0.7879, 0.3226], ["Si", 0.8118, 0.5951, 0.3368], ["Ti", 0.5257, 0.4804, 0.3334], ["Ti", 0.2858, 0.6969, 0.6994], ["O", 0.668, 0.7199, 0.5741], ["O", 0.2148, 0.7485, 0.5625], ["O", 0.4944, 0.1967, 0.609], ["O", 0.4335, 0.7948, 0.1956], ["O", 0.5386, 0.4127, 0.7105], ["N", 0.7465, 0.1609, 0.0384], ["O", 0.3835, 0.6377, 0.006], ["O", 0.5591, 0.0026, 0.9764], ["O", 0.1267, 0.9499, 0.4728], ["O", 0.1613, 0.8134, 0.78], ["Ti", 0.0783, 0.1921, 0.2216], ["Si", 0.0212, 0.8267, 0.7469], ["Si", 0.4789, 0.0917, 0.9044], ["Ti", 0.8406, 0.213, 0.5254], ["O", 0.9229, 0.1706, 0.6472], ["O", 0.0045, 0.9454, 0.6741], ["O", 0.7196, 0.1627, 0.4096], ["O", 0.4275, 0.6587, 0.6259], ["N", 0.6881, 0.5069, 0.3604], ["O", 0.9394, 0.8339, 0.8606], ["Ti", 0.5457, 0.3387, 0.5709], ["Si", 0.4276, 0.7674, 0.3345], ["O", 0.3166, 0.9592, 0.5892], ["O", 0.105, 0.3208, 0.813], ["Ti", 0.0347, 0.0653, 0.5783], ["O", 0.4031, 0.371, 0.0088], ["Ti", 0.0503, 0.4419, 0.4498], ["Ti", 0.5377, 0.7586, 0.6801], ["O", 0.7066, 0.3237, 0.5514], ["O", 0.0823, 0.3221, 0.3219], ["O", 0.2206, 0.5648, 0.7592], ["O", 0.736, 0.9169, 0.4648]]}, "structure_after_r2scan": {"lattice_angstrom": [[10.998, -0.27, -0.31], [-0.27, 11.231, 0.302], [-0.31, 0.302, 11.888]], "sites_fractional": [["Si", 0.2437, 0.8686, 0.4934], ["Ti", 0.0244, 0.9385, 0.3015], ["O", 0.9719, 0.6837, 0.0561], ["O", 0.0824, 0.4945, 0.1144], ["Ti", 0.0849, 0.461, 0.743], ["O", 0.0229, 0.5148, 0.8682], ["O", 0.7643, 0.7403, 0.3343], ["Ti", 0.0378, 0.6412, 0.2123], ["O", 0.9719, 0.7064, 0.6797], ["O", 0.5648, 0.4891, 0.9433], ["Si", 0.8164, 0.2643, 0.0878], ["N", 0.8853, 0.5359, 0.2449], ["O", 0.5657, 0.8183, 0.4156], ["Ti", 0.8628, 0.6114, 0.6081], ["Ti", 0.1743, 0.4186, 0.2364], ["Ti", 0.6761, 0.5539, 0.8272], ["Ti", 0.7191, 0.998, 0.0962], ["O", 0.1761, 0.2632, 0.1602], ["O", 0.1091, 0.0408, 0.2176], ["O", 0.5389, 0.54, 0.1946], ["Ti", 0.3263, 0.7624, 0.1021], ["O", 0.892, 0.3644, 0.4297], ["O", 0.5779, 0.3257, 0.3196], ["O", 0.5683, 0.9368, 0.6533], ["O", 0.4195, 0.169, 0.2286], ["O", 0.2002, 0.7039, 0.1666], ["O", 0.3385, 0.2936, 0.7969], ["N", 0.3319, 0.4292, 0.2959], ["Si", 0.7093, 0.7999, 0.442], ["O", 0.8786, 0.3664, 0.0046], ["Ti", 0.5612, 0.1583, 0.3138], ["Ti", 0.4702, 0.3448, 0.878], ["N", 0.1391, 0.5494, 0.34], ["Ti", 0.8576, 0.7582, 0.9638], ["Ti", 0.9556, 0.5131, 0.001], ["O", 0.9186, 0.6007, 0.4556], ["O", 0.9117, 0.2471, 0.2021], ["O", 0.1901, 0.4435, 0.5282], ["N", 0.9741, 0.0883, 0.3843], ["Ti", 0.2978, 0.5126, 0.4202], ["Ti", 0.7712, 0.3873, 0.2946], ["O", 0.1814, 0.0577, 0.8218], ["O", 0.7685, 0.5295, 0.7111], ["O", 0.9818, 0.4763, 0.6192], ["Ti", 0.4694, 0.5159, 0.0621], ["O", 0.5482, 0.2124, 0.9158], ["O", 0.801, 0.5957, 0.9345], ["O", 0.862, 0.9622, 0.2309], ["O", 0.6561, 0.056, 0.2422], ["O", 0.4224, 0.0209, 0.8374], ["Ti", 0.205, 0.1963, 0.7437], ["O", 0.4643, 0.4309, 0.4988], ["Ti", 0.4683, 0.0434, 0.5822], ["Ti", 0.8041, 0.0452, 0.3429], ["O", 0.6315, 0.703, 0.8009], ["O", 0.1655, 0.1525, 0.5971], ["Ti", 0.3279, 0.2283, 0.1142], ["O", 0.7136, 0.3328, 0.1532], ["O", 0.2763, 0.8822, 0.9974], ["Ti", 0.2781, 0.9271, 0.8545], ["O", 0.3538, 0.124, 0.0113], ["O", 0.4259, 0.6295, 0.3845], ["O", 0.7707, 0.8543, 0.0316], ["O", 0.3817, 0.7995, 0.8004], ["O", 0.5127, 0.0785, 0.4401], ["O", 0.3273, 0.8404, 0.3922], ["O", 0.0181, 0.7764, 0.2814], ["Si", 0.8193, 0.6083, 0.3456], ["Ti", 0.5322, 0.4748, 0.344], ["Ti", 0.2746, 0.7039, 0.6989], ["O", 0.7417, 0.7161, 0.5533], ["O", 0.2029, 0.7446, 0.5606], ["O", 0.4649, 0.1944, 0.6327], ["O", 0.4425, 0.7981, 0.2153], ["O", 0.5533, 0.419, 0.7536], ["N", 0.7841, 0.13, 0.0396], ["O", 0.3785, 0.6387, 0.0228], ["O", 0.5594, 0.9982, 0.0295], ["O", 0.124, 0.9385, 0.4481], ["O", 0.1611, 0.8121, 0.776], ["Ti", 0.0504, 0.1891, 0.265], ["Si", 0.0158, 0.8286, 0.74], ["Si", 0.4769, 0.0839, 0.9503], ["Ti", 0.8142, 0.2542, 0.5201], ["O", 0.9131, 0.1551, 0.5946], ["O", 0.0058, 0.9389, 0.6488], ["O", 0.7394, 0.1947, 0.3899], ["O", 0.429, 0.6934, 0.6344], ["N", 0.699, 0.51, 0.3733], ["O", 0.9351, 0.8379, 0.8479], ["Ti", 0.5352, 0.3438, 0.6157], ["Si", 0.4414, 0.7717, 0.3498], ["O", 0.3229, 0.9544, 0.5805], ["O", 0.0942, 0.3019, 0.7702], ["Ti", 0.036, 0.0621, 0.5477], ["O", 0.3902, 0.3647, 0.0324], ["Ti", 0.0445, 0.4626, 0.4507], ["Ti", 0.5192, 0.7921, 0.7195], ["O", 0.6891, 0.3148, 0.5884], ["O", 0.0952, 0.3213, 0.3492], ["O", 0.2278, 0.5557, 0.7414], ["O", 0.7723, 0.9333, 0.4531]]}, "run_times": ["r²SCAN and HSE06 on the channel's crystal in our DFT code (4 atoms): 11 s on 16 vCPUs (Intel Xeon).", "melt and quench of the insulator on the channel with PET-MAD, 10 runs (290 atoms): 901 to 2,071 s each on 16 vCPUs (AMD EPYC, Intel Xeon).", "r²SCAN relaxation of the stack in our DFT code, 10 runs (380 atoms): 364 to 764 s each on 16 vCPUs (AMD EPYC).", "melt, quench and vibrations of the glass with PET-MAD, on its energy's gradient, 6 runs (102 atoms): 2,100 to 6,416 s each on 4 vCPUs (AMD EPYC, Intel Xeon).", "r²SCAN relaxation of the glass in our DFT code, 6 runs (102 atoms): 145 to 628 s each on 16 vCPUs (AMD EPYC, Intel Xeon).", "levels of the glass in our DFT code, once with HSE06 and twice with dielectric-dependent PBE0, 6 runs (102 atoms): 297 to 388 s each on 16 vCPUs (AMD EPYC)."]}